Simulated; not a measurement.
{"formula": "Pb5S2I6", "space_group": "C2/m", "property": "band gap under pressure", "method": {"name": "r²SCAN+rVV10, from cells of slightly less and more volume with the shape and atoms relaxed, at 0 K", "program": "dft", "known_error": "In our tests of r²SCAN on nine mostly stiff crystals without moments, the gap's dE/d ln V was on average 1.0 eV from the measured one and its dE/dP 7 meV per GPa, though a soft crystal's error per GPa can be many times that."}, "notes": ["The slopes leave out spin–orbit coupling, which can change them.", "The remaining notes are on the crystal's structure and ground state.", "Without spin–orbit coupling, the gap in r²SCAN+rVV10 of a halide of Tl or Pb is typically about 10% too narrow.", "With spin–orbit coupling a gap in r²SCAN+rVV10 is usually too narrow, so it needn't be nearer the real one than the gap without."], "caution": "Some of these results are doubtful; see the notes after them.", "structure": {"cell": {"a": 14.4, "b": 4.451, "c": 14.642, "beta": 98.04}, "sites": [["Pb", "2a", 0, 0, 0], ["Pb", "4i", 0.127, 0, 0.4637], ["Pb", "4i", 0.216, 0, 0.7606], ["S", "4i", 0.281, 0, 0.5951], ["I", "4i", 0.1193, 0, 0.2036], ["I", "4i", 0.3633, 0, 0.0645], ["I", "4i", 0.4268, 0, 0.3557]], "relaxed_in": "r²SCAN+rVV10", "starting_structure": "a measured one from the Crystallography Open Database"}, "values": {"gap_slope_with_pressure_meV_per_GPa": -41.7, "gap_slope_with_log_volume_eV": 0.9, "least_direct_gap_slope_with_log_volume_eV": 0.9, "hydrostatic_bulk_modulus_GPa": 21.5}, "ground_state": {"method": "r²SCAN+rVV10", "program": "dft", "energy_above_hull_meV_per_atom": 0, "band_gap_eV": 2.09, "band_gap_with_spin_orbit_eV": 1.58, "magnetic_order": "none"}, "notes_on_the_results": {"notes": ["With 2% less and more volume (steps of 0.02 in ln V), and the shape and atoms relaxed, the pressure changes by +0.46 and −0.40 GPa, which is a bulk modulus of 21.5 GPa. Each 1% of volume changes a by 0.46%, b by 0.20% and c by 0.35%, and the angles too.", "The r²SCAN+rVV10 gap changes by −17 meV when squeezed and by +19 meV when stretched, so dE/d ln V is 0.90 eV and dE/dP is −41.7 meV per GPa.", "The gap stays direct, so the least direct gap has nearly the same slope.", "A slope of under 1 eV in the volume is within the method's error, so even its sign is unsure."]}, "run_times": {"this_property": ["r²SCAN+rVV10 relaxation in a fixed cell, 7 runs (13 atoms, 80 k-points): from 11 s (1 step) to 31 s (6 steps) on 16 vCPUs (AMD EPYC), summing to 2.6 min.", "r²SCAN+rVV10 single point with band energies, 3 runs (13 atoms, bands at 32 k-points): from 10 s to 15 s (both of those: 24 k-points) on 16 vCPUs (AMD EPYC), summing to 36 s.", "Together these used 51 vCPU-minutes."]}}